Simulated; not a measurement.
{"formula": "Ba2MoO3F4", "space_group": "Cc", "property": "refractive index and optical absorption", "method": {"name": "r²SCAN by independent particles, moved to HSE06's gap, without excitons, local fields, phonons or spin–orbit coupling", "program": "dft", "known_error": "In our tests on 54 crystals with direct gaps over 1.2 eV, it missed the refractive index measured below the gap by 3% on average, while Abbe numbers were about a quarter too high, and absorption near the edge was often only half the measured."}, "notes": ["The onsets share the error of HSE06's gap. In our tests on 35 oxides of early transition metals to which it gave over 4 eV, HSE06's gap was always wider than the measured one, mostly an edge of absorption, by 1.0 eV on average.", "Coordinates of k are in the reciprocal axes of the conventional cell.", "The remaining notes are on the crystal's structure and ground state.", "In a wide-gap oxide of Ti, V, Nb, Ta, Mo or W, the gap in r²SCAN is typically 0 to 15% below the measured edge of absorption, by our tests."], "values": {"refractive_index_at_long_wavelengths": 1.82, "electronic_permittivity": 3.3, "refractive_index_at_589_nm": 1.85, "refractive_index_at_589_nm_by_polarisation": {"along b": 1.79, "at 63° from c": 1.87, "at 27° from a": 1.9}, "birefringence_at_long_wavelengths": 0.098, "birefringence_at_589_nm": 0.115, "abbe_number": 31, "onset_of_direct_absorption_at_1_per_μm_eV": 4.71, "onset_above_band_gap_eV": 0.01, "onset_of_direct_absorption_at_10_per_μm_eV": 5.11, "direct_absorption_at_589_nm_per_μm": 0, "efficiency_of_an_ideal_solar_cell_0.5_μm_thick_by_direct_absorption_percent": 0.0}, "structure": {"cell": {"a": 11.421, "b": 9.428, "c": 7.198, "beta": 126.12}, "sites": [["Ba", "4a", 0, 0.1163, 0], ["Ba", "4a", 0.2072, 0.3214, 0.6803], ["Mo", "4a", 0.3839, 0.0343, 0.5581], ["O", "4a", 0.0587, 0.4085, 0.1787], ["O", "4a", 0.2834, 0.1823, 0.394], ["O", "4a", 0.3688, 0.061, 0.795], ["F", "4a", 0.0011, 0.1519, 0.3771], ["F", "4a", 0.1858, 0.0817, 0.8896], ["F", "4a", 0.3176, 0.464, 0.059], ["F", "4a", 0.4613, 0.1675, 0.1899]], "relaxed_in": "r²SCAN", "starting_structure": "a calculated one from the Materials Project"}, "ground_state": {"method": "r²SCAN", "program": "dft", "energy_above_hull_meV_per_atom": 0, "magnetic_order": "none"}, "notes_on_the_results": {"notes": ["Every transition is moved up by 1.06 eV, which makes the least direct gap 4.70 eV, as in HSE06. That is also its band gap.", "The transition across r²SCAN's least direct gap, at the zone-boundary point k = (0, 1, 0), is weak: its Kane energy 2|p|²/m is 0.12 eV, as a mean over polarisations. The first transition at that point whose mean Kane energy is 1 eV or more lies 1.13 eV higher.", "Some polarisation reaches 1 per μm at 4.70 eV, and at 4.97 eV all of them do, a spread of 0.28 eV. The first polarisation lies perpendicular to the bc plane and the last at 19° from c, 70° apart.", "Up to 12 eV, the mean ε₂, smoothed, has peaks of 5.1 at 6.0 eV and 4.1 at 11.0 eV."]}, "run_times": {"this_property": ["HSE06 single point with band energies (20 atoms, 18 k-points, bands at 4 k-points): 75 s on 16 vCPUs (Intel Xeon).", "r²SCAN single point with independent-particle optics, 2 runs (20 atoms, 60 k-points): 43 s (1 k-point for the optics, 67 empty bands) and 15 min (95 empty bands) on 4 vCPUs (AMD EPYC).", "Together these used 83 vCPU-minutes."]}}